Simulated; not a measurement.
{"material": "amorphous Si₁₈Ge₁₃Se₄₇Te₂₂", "family": "infrared chalcogenide glasses", "design": {"base": "Se", "second": "Te", "second_percent": 22, "third": "Si", "third_percent": 18, "fourth": "Ge", "fourth_percent": 13}, "nominal_atomic_percent": {"Ge": 13.0, "Se": 47.0, "Si": 18.0, "Te": 22.0}, "method": "One cell of this glass, which learned potentials quenched from the melt and DFT then relaxed. One cell's values scatter about the glass's. The melts were cooled under a load, which was chosen to bring six trial glasses near their measured densities. So fast a quench leaves more disorder than a real glass has, and the composition may really crystallise or unmix. VASP then calculated the cells in r²SCAN+rVV10 at one k-point, without spin. A cell counts as relaxed if no force is over 0.15 eV/Å. A learned potential proposes how the ions follow a strain or a field, and directions in which it slides are pinned. That can leave one cell's modulus a fifth too high. The moduli are Voigt's averages, an upper bound. Neighbours are counted within 0.4 Å of the sum of their covalent radii but not across four-membered rings, and their means are over the atoms. The mean bond length averages each kind of bond's median. The formation energy is from the elements' crystals and molecules, whose runs had their own cutoff and k-meshes, with no correction. The electrons' responses are plain r²SCAN's. The spectrum is of independent electrons on a finer mesh, with the empty bands raised by HSE06's shift. Tauc's line is fitted where α is 100,000 to 400,000 per cm. The index is at 1550 nm, from that spectrum alone. The index leaves out the defects' absorption, below the Tauc gap or under 0.25 eV in r²SCAN. A nearly gapless cell's index can be a fifth from the others'.", "check_against_measurements": {"summary": "Against measurements on chalcogenide films and glasses, this method's mean error, and its root-mean-square error in a change, were: density 3% low and 4% (32 cases, and 1 with no value); Young's modulus 14% low and 20% (32 cases); index 7% high and 11% (18 cases); dielectric constant κ 4% high and 24% (8 cases, and 2 with no value); Tauc gap 22% low and 29% (27 cases). Over amorphous materials of all sorts, they were 1% high and 2% for 50 bond lengths, and 1% high and 13% for 53 coordination numbers. Between like materials the Tauc gap did no better than predicting no change. There were too few cases to judge dielectric constant κ. No formation energy or thermal conductivity was compared.", "properties": {"density": {"bar": "met", "least_change_taken_as_resolved": "10%"}, "Young's modulus": {"bar": "missed, with an error in a change of 20%, against a bar of 13% and 44% for predicting no change", "least_change_taken_as_resolved": "22%"}, "refractive index": {"bar": "missed, with an error in a change of 11%, against a bar of 3.5% and 22% for predicting no change", "least_change_taken_as_resolved": "13%"}, "mean bond length": {"bar": "missed, with an error in a change of 2.7% among films, against a bar of 2% and 22% for predicting no change", "least_change_taken_as_resolved": "4%"}, "mean coordination number": {"bar": "missed, with an error in a change of 13% (15% among films), against a bar of 10% and 69% for predicting no change", "least_change_taken_as_resolved": "17%"}}, "failed": {"Tauc gap, between like materials": "an error in a change of 29%, against a bar of 9% and 24% for predicting no change"}}, "atoms_in_the_cell": {"Ge": 13, "Se": 47, "Si": 18, "Te": 22}, "density_g_per_cm3": 4.031, "youngs_modulus_gpa": 13.955, "mean_coordination": 2.66, "mean_bond_length_angstrom": 2.414, "formation_energy_ev_per_atom": -0.235, "refractive_index": 2.668, "tauc_gap_ev": 1.176, "bulk_modulus_gpa": 13.144, "shear_modulus_gpa": 5.274, "hse06_gap_between_levels_at_gamma_ev": 1.171, "failures": ["It gave no response to a field. The electrons didn't reach self-consistency."], "structure_from_the_learned_potential": {"cubic_cell_side_angstrom": 14.805, "positions_angstrom": {"Ge": [[14.483, 4.635, 9.324], [6.115, 10.031, 1.581], [1.949, 5.146, 3.951], [10.265, 11.895, 11.736], [5.214, 0.356, 8.927], [11.194, 12.499, 2.385], [0.733, 6.608, 2.262], [3.567, 0.422, 1.728], [0.507, 6.904, 13.218], [8.772, 11.982, 2.961], [12.064, 10.659, 0.777], [4.885, 9.238, 12.96], [13.667, 1.9, 3.772]], "Se": [[1.427, 12.449, 5.758], [14.116, 10.89, 14.343], [5.033, 7.873, 1.639], [10.086, 12.376, 7.209], [11.979, 8.029, 12.883], [1.629, 8.625, 8.168], [12.058, 3.711, 4.531], [10.32, 1.983, 10.839], [10.929, 9.115, 9.008], [8.305, 11.447, 10.449], [2.796, 9.818, 13.997], [13.188, 14.437, 6.964], [8.277, 9.666, 2.502], [5.297, 6.425, 8.959], [7.988, 2.234, 13.873], [8.851, 5.836, 7.616], [7.485, 12.381, 4.974], [1.765, 4.901, 8.244], [2.829, 6.806, 5.413], [1.379, 8.913, 2.479], [7.961, 3.616, 4.479], [9.707, 6.606, 3.978], [13.489, 10.669, 7.42], [7.464, 13.455, 1.595], [12.518, 11.881, 4.254], [10.442, 3.674, 1.615], [2.047, 6.792, 11.43], [8.597, 1.626, 7.565], [12.992, 3.513, 7.876], [4.897, 9.694, 10.642], [7.441, 5.42, 1.138], [12.135, 12.444, 10.421], [6.237, 6.78, 5.453], [0.797, 3.384, 5.137], [9.83, 5.117, 13.009], [5.418, 6.907, 12.824], [4.582, 11.368, 2.803], [2.126, 6.258, 0.216], [1.01, 13.178, 9.167], [13.965, 3.223, 1.698], [0.009, 9.924, 11.062], [13.492, 6.757, 9.774], [7.352, 9.414, 7.664], [13.96, 6.69, 5.943], [8.278, 7.697, 10.879], [2.46, 1.063, 6.951], [7.325, 3.806, 10.487]], "Si": [[6.043, 13.052, 3.352], [11.582, 11.258, 8.515], [8.894, 3.291, 12.049], [14.053, 9.043, 13.014], [8.891, 4.086, 0.003], [11.551, 13.4, 5.736], [8.732, 9.428, 9.481], [8.228, 5.675, 5.438], [6.967, 7.148, 7.567], [13.653, 4.421, 5.9], [8.293, 1.835, 9.794], [8.901, 4.845, 2.796], [1.218, 6.714, 6.992], [0.603, 7.944, 10.089], [14.583, 12.672, 7.33], [2.943, 8.387, 0.927], [5.974, 7.678, 10.732], [2.445, 13.675, 7.418]], "Te": [[4.24, 4.14, 3.295], [4.271, 2.451, 12.168], [1.051, 14.543, 2.056], [12.37, 14.748, 13.881], [11.422, 0.217, 1.843], [0.067, 3.167, 11.418], [2.984, 0.119, 12.745], [3.796, 2.914, 0.904], [12.249, 8.821, 2.619], [4.566, 13.757, 14.624], [6.116, 2.029, 7.126], [4.66, 0.185, 4.073], [6.644, 10.802, 13.958], [4.742, 12.82, 7.941], [10.217, 0.312, 4.59], [0.16, 1.457, 0.12], [13.695, 4.844, 13.223], [3.088, 1.764, 9.574], [6.978, 14.748, 10.763], [10.38, 9.877, 13.61], [13.027, 6.389, 1.593], [9.705, 13.69, 13.435]]}}, "structure_relaxed_by_dft": {"cubic_cell_side_angstrom": 14.862, "positions_angstrom": {"Ge": [[14.48, 4.556, 9.41], [6.153, 9.966, 1.522], [1.803, 5.06, 3.974], [10.376, 12.023, 11.779], [5.368, 0.377, 9.119], [11.192, 12.609, 2.354], [0.689, 6.521, 2.23], [3.325, 0.22, 1.925], [0.514, 6.832, 13.289], [8.781, 11.99, 2.904], [12.227, 10.821, 0.754], [4.989, 9.179, 12.966], [13.604, 1.965, 3.748]], "Se": [[1.363, 13.184, 5.806], [14.314, 10.858, 14.413], [5.127, 7.776, 1.473], [10.112, 12.486, 7.294], [12.004, 8.057, 13.03], [1.499, 8.562, 8.2], [11.906, 3.681, 4.668], [10.518, 1.841, 10.917], [11.21, 9.293, 9.009], [8.481, 11.483, 10.438], [2.84, 9.663, 13.952], [12.886, 0.038, 6.756], [8.354, 9.645, 2.365], [5.492, 6.436, 8.966], [8.109, 2.186, 13.866], [8.953, 5.837, 7.491], [7.435, 12.166, 4.922], [1.673, 4.833, 8.272], [2.722, 6.721, 5.448], [1.472, 8.806, 2.437], [7.869, 3.689, 4.398], [9.694, 6.634, 3.846], [13.751, 11.259, 7.533], [7.374, 13.395, 1.559], [12.488, 12.027, 4.294], [10.504, 3.702, 1.585], [2.036, 6.743, 11.461], [8.846, 1.466, 7.555], [12.929, 3.476, 7.99], [5.101, 9.7, 10.655], [7.492, 5.388, 0.989], [12.247, 12.656, 10.514], [6.287, 6.943, 5.443], [0.626, 3.325, 5.218], [9.962, 5.055, 12.974], [5.598, 6.868, 12.77], [4.553, 11.201, 2.776], [2.145, 6.135, 0.209], [0.738, 14.427, 9.03], [14.062, 3.373, 1.746], [14.798, 9.86, 11.102], [13.488, 6.666, 9.904], [7.564, 9.45, 7.695], [13.892, 6.642, 6.029], [8.525, 7.716, 10.866], [3.163, 1.54, 6.926], [7.552, 3.698, 10.406]], "Si": [[5.993, 12.906, 3.335], [11.731, 11.501, 8.577], [9.058, 3.198, 12.026], [14.1, 9.005, 13.103], [8.991, 4.056, 14.775], [11.404, 13.523, 5.69], [8.983, 9.473, 9.488], [8.226, 5.744, 5.341], [7.11, 7.2, 7.543], [13.54, 4.373, 5.99], [8.541, 1.715, 9.749], [8.893, 4.843, 2.708], [1.112, 6.641, 7.028], [0.542, 7.873, 10.157], [14.517, 13.42, 7.308], [2.998, 8.264, 0.85], [6.205, 7.694, 10.719], [2.474, 14.336, 7.483]], "Te": [[4.126, 4.069, 3.409], [4.268, 2.189, 12.542], [0.755, 14.676, 2.269], [12.51, 14.818, 14.039], [11.319, 0.303, 1.839], [0.208, 3.143, 11.513], [2.703, 14.818, 12.928], [3.755, 2.687, 1.088], [12.376, 8.971, 2.605], [4.061, 13.479, 14.861], [6.252, 1.638, 7.017], [4.585, 14.772, 4.19], [6.606, 10.867, 13.992], [4.37, 12.958, 8.375], [9.85, 0.104, 4.418], [0.131, 1.504, 0.176], [13.781, 4.736, 13.291], [3.531, 2.125, 9.844], [7.193, 14.742, 10.85], [10.502, 10.047, 13.673], [13.019, 6.47, 1.631], [9.793, 13.616, 13.654]]}}, "run_times": ["melt and quench on a learned NEP in LAMMPS, and an anneal on PET-MAD-S 1.6, 6 runs (100 atoms): 1,164 to 1,375 s each on 4 vCPUs (AMD EPYC).", "r²SCAN+rVV10 relaxation in VASP, 6 runs (100 atoms): 798 to 1,440 s each on 16 vCPUs (AMD EPYC).", "r²SCAN response to a field in VASP, with no result, 3 runs: 124 to 8,610 s each on 16 vCPUs (AMD EPYC).", "r²SCAN+rVV10 elastic constants in VASP, 6 runs (100 atoms): 877 to 3,072 s each on 16 vCPUs (AMD EPYC).", "HSE06 levels in VASP, 4 runs (100 atoms): 154 to 1,009 s each on 16 vCPUs (AMD EPYC, Intel Xeon).", "r²SCAN optical spectrum in VASP, 4 runs (100 atoms): 622 to 1,215 s each on 16 vCPUs (AMD EPYC, Intel Xeon).", "r²SCAN response to a field in VASP (100 atoms): 2,161 s on 16 vCPUs (AMD EPYC).", "r²SCAN+rVV10 force constants in VASP (100 atoms): 485 s on 16 vCPUs (AMD EPYC)."]}